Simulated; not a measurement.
{"formula": "HfPdAs", "space_group": "P-62m", "property": "relaxed structure and formation energy", "method": {"name": "r²SCAN", "program": "dft", "known_error": "On compounds other than oxides and halides in our tests, it missed measured formation enthalpies by 0.06 eV per atom and volumes by 1.6% on average. Its competing phases and elements may have used any of our builds. Put on one zero, their energies agreed within 0.13 meV per atom in nine of ten, but about one magnetic run in fifty ended in another state."}, "notes": ["A learned potential took the relaxation's first steps, and DFT finished it. No distortion of lower symmetry was looked for, except any that an order of spins or orbitals brings, so the crystal may be unstable against one.", "The values with spin–orbit coupling rest on a further run, with no atom moved. All the others leave it out.", "The hull is built from a list of measured and predicted phases of these elements, in the same method. Most of those were relaxed by a learned potential and then loosely by DFT, which in a few left the potential's cell as it was.", "In our tests the cohesive energies of 22 transition metals missed by 0.4 eV per atom on average, and a compound carries its elements' errors in proportion.", "The states at the Fermi level are averaged over about 0.1 eV.", "A label such as As1 counts that element's sites, in the structure's order.", "The formation energy is relative to hcp Hf, fcc Pd (ferromagnetic in r²SCAN, unlike the real metal; the moments lower that metal by about 10 meV per Pd atom) and black As (not its usual form).", "The relaxed crystal is itself among the listed phases, one from the Materials Project."], "values": {"formation_energy_eV_per_atom": -0.83, "energy_above_hull_meV_per_atom": 111, "cohesive_energy_eV_per_atom": 5.27, "band_gap_eV": 0.0, "states_at_fermi_level_per_eV_per_atom": 0.55, "unenhanced_sommerfeld_coefficient_mJ_per_K2_per_mol_of_atoms": 1.29, "density_g_per_cm3": 11.73, "volume_Å3_per_atom": 16.98, "magnetic_order": "none", "formation_energy_with_spin_orbit_eV_per_atom": -0.825, "band_gap_with_spin_orbit_eV": 0.0, "states_at_fermi_level_with_spin_orbit_per_eV_per_atom": 0.55, "dimensions_of_bonding": 3, "is_polar": false, "nearest_neighbours_Å": {"Pd–As": 2.49, "Hf–As": 2.7}, "neighbours": {"Hf": "5 As (1 at 2.70 and 4 at 2.83 Å), 6 Pd (2 at 2.97 and 4 at 3.08 Å) and 4 Hf at 3.53 Å", "Pd": "4 As (2 at 2.49 and 2 at 2.65 Å), 6 Hf (2 at 2.97 and 4 at 3.08 Å) and 2 Pd at 3.08 Å [PdAs₄ tetrahedron, angles 96 to 115°]", "As1": "6 Pd at 2.65 Å and 3 Hf at 2.70 Å", "As2": "3 Pd at 2.49 Å and 6 Hf at 2.83 Å [AsPd₃Hf₆ tricapped trigonal prism]"}, "lowest_mixture_of_other_formulas": [{"formula": "Hf3Pd4As4", "space_group": "Pm", "share_of_atoms": 0.524, "formation_energy_eV_per_atom": -0.847, "structure_is_from": "OQMD"}, {"formula": "HfAs", "space_group": "P6_3/mmc", "share_of_atoms": 0.286, "formation_energy_eV_per_atom": -1.151, "structure_is_from": "the Materials Project"}, {"formula": "HfPd3", "space_group": "P6_3/mmc", "share_of_atoms": 0.191, "formation_energy_eV_per_atom": -0.881, "structure_is_from": "the Materials Project"}], "energy_above_that_mixture_meV_per_atom": 111}, "structure": {"cell": {"a": 6.697, "c": 3.934}, "sites": [["Hf", "3f", 0.4027, 0, 0], ["Pd", "3g", 0.7342, 0, 0.5], ["As", "1a", 0, 0, 0], ["As", "2d", "1/3", "2/3", 0.5]], "relaxed_in": "r²SCAN", "before_relaxation": {"source": "a calculated one from the Materials Cloud three-dimensional crystals database, as copied in the data set Massive Atomic Diversity", "space_group": "P-62m", "cell": {"a": 6.645, "c": 3.916}, "sites": [["Hf", "3f", 0.4048, 0, 0], ["Pd", "3g", 0.7372, 0, 0.5], ["As", "1a", 0, 0, 0], ["As", "2d", "1/3", "2/3", 0.5]]}}, "notes_on_the_results": {"notes": ["Through its 5 As, Hf shares edges with 6 Hf and 6 Pd, and corners with 10 Hf (Hf–As–Hf 120 to 138°) and 6 Pd. Through its 4 As, Pd shares edges with 6 Hf and 2 Pd, and corners with 6 Hf and 10 Pd (Pd–As–Pd 96 to 141°).", "Another structure of this formula, one built by analogy with a form of HfNiAs, in space group Pnma, lies 14 meV per atom below the crystal. That structure has a formation energy of −0.844 eV per atom and 16.8 Å³ per atom, and is listed with 12 atoms in its primitive cell. On its own mesh of k-points, that structure's gap is zero in r²SCAN.", "No lower state came from starting with parallel or opposed spins."]}, "run_times": {"relaxation_and_ground_state": ["r²SCAN single point, 11 runs: from 12 s (9 atoms, 243 k-points, light settings) to 70 s (18 atoms, 135 k-points, spin-polarised, light settings) on 4 vCPUs (AMD EPYC), summing to 4.8 min.", "r²SCAN single point, 3 runs (18 atoms, spin-polarised, light settings): from 37 s to 38 s (both of those: 180 k-points) on 16 vCPUs (AMD EPYC), summing to 1.9 min.", "r²SCAN relaxation (9 atoms, 324 k-points, 5 steps): 28 s on 4 vCPUs (AMD EPYC).", "r²SCAN single point with band energies (9 atoms, 360 k-points, bands at 144 k-points): 17 s on 16 vCPUs (AMD EPYC).", "r²SCAN single point with density of states (9 atoms, 200 k-points, 1,600-point k-mesh for the density of states): 25 s on 4 vCPUs (AMD EPYC).", "r²SCAN+SOC single point with density of states (9 atoms, 200 k-points, 1,600-point k-mesh for the density of states): 45 s on 16 vCPUs (AMD EPYC).", "Together these used 69 vCPU-minutes."]}}